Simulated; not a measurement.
{"formula": "Ta6Mn7", "space_group": "R-3m", "property": "plasma frequency and Fermi velocity", "method": {"name": "r²SCAN", "program": "The DFT code and BoltzTraP2 26.3.1", "known_error": "In our tests on 28 metals, its plasma frequencies missed the measured ones by 13% in the median and were mostly too high, most of all in the magnets Fe and FeSn, at 1.7 and 2.6 times the measured."}, "notes": ["BoltzTraP2 interpolated the bands from 3162 irreducible k-points. The sums over the Fermi surface are at 300 K, without spin–orbit coupling, averaged over magnetic domains. The plasma frequency is Drude's, unscreened. All electrons are taken to have one mean free path λ, which isn't calculated. Correlations that make electrons heavier are left out.", "These are the figures of the magnetic order that is given, and can change much with that order.", "The remaining notes are on the crystal's structure and ground state.", "r²SCAN can give a metal moments that are too large, or that the real one lacks, and can choose the wrong order."], "caution": "The crystal's structure or ground state is in some doubt; see the notes after the results.", "structure": {"cell": {"a": 4.975, "c": 27.131}, "sites": [["Ta", "6c", 0, 0, 0.1632], ["Ta", "6c", 0, 0, 0.3518], ["Ta", "6c", 0, 0, 0.4525], ["Mn", "3a", 0, 0, 0], ["Mn", "18h", 0.1636, 0.8364, 0.7411]], "relaxed_in": "r²SCAN", "starting_structure": "a calculated one from the Alexandria database"}, "values": {"plasma_frequency_eV": 1.57, "rms_fermi_velocity_1e5_m_per_s": 1.34, "resistivity_times_mean_free_path_1e-16_ohm_m2": 29.1, "lowest_plasma_frequency_eV": 1.55, "highest_plasma_frequency_eV": 1.61, "resistivity_times_mean_free_path_along_best_axis_1e-16_ohm_m2": 27.7, "resistivity_times_mean_free_path_along_worst_axis_1e-16_ohm_m2": 29.9}, "ground_state": {"method": "r²SCAN", "program": "dft", "energy_above_hull_meV_per_atom": 36, "magnetic_order": "antiferromagnetic"}, "notes_on_the_results": {"notes": ["The plasma frequency is 1.55 eV in the ab plane and 1.61 along c, with a root mean square of 1.57. On their own k-mesh, these sums have 0.78 states per eV and atom at the Fermi level.", "The resistivity times λ is 29.9 × 10⁻¹⁶ Ω m² in the ab plane and 27.7 along c, with a harmonic mean of 29.1.", "The remaining notes are on the crystal's structure and ground state.", "In its magnetic order, a distortion strains the crystal by up to 0.9% and shifts atoms by up to 0.06 Å, which is averaged out in the structure that is given."]}, "run_times": {"this_property": ["r²SCAN single point with band energies, 29 runs (26 atoms, 240 k-points, spin-polarised): from 48 s (bands at 58 k-points) to 5.1 min (bands at 234 k-points) on 16 vCPUs, summing to 81 min.", "BoltzTraP2, band interpolation and Boltzmann transport, 5 runs (26 atoms, 26 bands): from 5 s (58 irreducible k-points) to 1.8 min (3,162 irreducible k-points) on 4 vCPUs, summing to 2.4 min.", "Together these used 22 vCPU-hours."]}}